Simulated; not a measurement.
{"formula": "MnV2S4", "space_group": "C2/m", "property": "effective masses", "method": {"name": "r²SCAN without spin–orbit coupling or phonons, as the bare bands' conductivity masses, averaged over each edge's carriers at 300 K", "program": "The DFT code and BoltzTraP2 26.3.1", "known_error": "We have no test on magnets, whose masses depend strongly on the functional."}, "notes": ["A carrier's mass is the harmonic mean over directions.", "The distance to the next band is the least at one k-point, among the states within 0.1 eV of the edge.", "A density-of-states mass is that of one band with both spins which would hold as many carriers.", "The moments are held in their order, which a real crystal may have lost at 300 K. Another order, even of nearly the same energy, can halve or double a heavy mass.", "Coordinates of k are in the reciprocal axes of the conventional cell.", "The remaining notes are on the crystal's structure and ground state.", "r²SCAN can choose the wrong magnetic order, or give one to a crystal that really has none."], "caution": "Some of these results are doubtful; see the notes after them.", "structure": {"cell": {"a": 12.889, "b": 3.509, "c": 5.915, "beta": 114.91}, "sites": [["Mn", "2a", 0, 0, 0], ["V", "4i", 0.2572, 0, 0.2925], ["S", "4i", 0.1232, 0, 0.4636], ["S", "4i", 0.3583, 0, 0.0146]], "relaxed_in": "r²SCAN", "starting_structure": "a calculated one from the Alexandria database"}, "values": {"electron_mass_mₑ": 1.5, "electron_masses_by_direction_mₑ": {"at 7° from c": 0.79, "along b": 2.8, "at 7° from the normal to the bc plane": 2.8}, "electron_density_of_states_mass_mₑ": 1.2, "effective_density_of_conduction_states_at_300_K_per_cm3": 3.3e+19, "conduction_bottom_at": "zone-boundary point k = (1, 0, 0)", "distance_to_the_next_conduction_band_of_its_spin_eV": 0.02, "distance_to_the_conduction_bottom_of_the_other_spin_eV": 0.3, "hole_mass_mₑ": 1.0, "hole_masses_by_direction_mₑ": {"at 12° from the normal to the ab plane": 0.62, "along b": 1.4, "at 12° from a": 1.6}, "hole_density_of_states_mass_mₑ": 1.1, "effective_density_of_valence_states_at_300_K_per_cm3": 2.9e+19, "valence_top_at": "near k = (1, 0.21, 0)", "distance_to_the_next_valence_band_of_its_spin_eV": 0.41, "distance_to_the_valence_top_of_the_other_spin_eV": 0.1}, "ground_state": {"method": "r²SCAN", "program": "dft", "energy_above_hull_meV_per_atom": 1, "magnetic_order": "ferrimagnetic"}, "notes_on_the_results": {"notes": ["HSE06 puts the valence top at zone-boundary point k = (1, 0, 0), so the holes' masses may differ from these.", "The gap of these bands, 0.27 eV, is well under HSE06's, 1.15, but HSE06 can overstate the gaps of such compounds, so either may be the nearer.", "The real crystal may be a metal, without these band edges.", "The remaining notes are on the crystal's structure and ground state.", "Calculated moments can open a gap as narrow as this crystal's in one that is really a metal, as r²SCAN's do in TaSe₂, though a real gap may also be wider."]}, "run_times": {"this_property": ["r²SCAN single point with band energies, 6 runs (7 atoms, 384 k-points, spin-polarised): from 6 s (bands at 1 k-point) to 24 s (bands at 320 k-points) on 16 vCPUs (AMD EPYC), summing to 82 s.", "BoltzTraP2, band interpolation and Boltzmann transport (7 atoms, 7 bands, 627 irreducible k-points): 12 s on 4 vCPUs (AMD EPYC).", "Together these used 23 vCPU-minutes."]}}